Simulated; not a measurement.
{"formula": "Zr3Pd2Al4", "space_group": "C2/m", "property": "plasma frequency and Fermi velocity", "method": {"name": "r²SCAN", "program": "The DFT code and BoltzTraP2 26.3.1", "known_error": "In our tests on 28 metals, its plasma frequencies missed the measured ones by 13% in the median and were mostly too high, most of all in the magnets Fe and FeSn, at 1.7 and 2.6 times the measured."}, "notes": ["BoltzTraP2 interpolated the bands from 2664 irreducible k-points. The sums over the Fermi surface are at 300 K, without spin–orbit coupling. The plasma frequency is Drude's, unscreened. All electrons are taken to have one mean free path λ, which isn't calculated. Correlations that make electrons heavier are left out."], "values": {"plasma_frequency_eV": 2.96, "rms_fermi_velocity_1e5_m_per_s": 3.01, "resistivity_times_mean_free_path_1e-16_ohm_m2": 18.1, "lowest_plasma_frequency_eV": 2.53, "highest_plasma_frequency_eV": 3.53, "resistivity_times_mean_free_path_along_best_axis_1e-16_ohm_m2": 12.9, "resistivity_times_mean_free_path_along_worst_axis_1e-16_ohm_m2": 24.5}, "structure": {"cell": {"a": 9.83, "b": 4.431, "c": 8.388, "beta": 118.8}, "sites": [["Zr", "2a", 0, 0, 0], ["Zr", "4i", 0.347, 0, 0.3207], ["Pd", "4i", 0.3821, 0, 0.7183], ["Al", "4i", 0.0886, 0, 0.4146], ["Al", "4i", 0.2876, 0, 0.9477]], "relaxed_in": "r²SCAN", "starting_structure": "a calculated one from the Alexandria database"}, "ground_state": {"method": "r²SCAN", "program": "dft", "energy_above_hull_meV_per_atom": 93, "magnetic_order": "none"}, "notes_on_the_results": {"notes": ["The plasma frequency is 3.53 eV at 3° from the normal to the bc plane, 2.72 along b and 2.53 at 3° from c, with a root mean square of 2.96. On their own k-mesh, these sums have 0.66 states per eV and atom at the Fermi level.", "The resistivity times λ is 12.9 × 10⁻¹⁶ Ω m² at 4° from the normal to the bc plane, 21.1 along b and 24.5 at 4° from c, with a harmonic mean of 18.1."]}, "run_times": {"this_property": ["r²SCAN single point with band energies, 8 runs (9 atoms, 288 k-points): from 6 s (bands at 357 k-points) to 21 s (bands at 1,332 k-points) on 16 vCPUs (AMD EPYC), summing to 1.7 min.", "BoltzTraP2, band interpolation and Boltzmann transport, 4 runs (9 atoms, 5 bands): from 3 s (134 irreducible k-points) to 28 s (2,664 irreducible k-points) on 4 vCPUs (Intel Xeon), summing to 40 s.", "Together these used 30 vCPU-minutes."]}}